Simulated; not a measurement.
{"formula": "CoSi", "space_group": "P2_13", "property": "relaxed structure and ground state", "method": {"name": "MS2", "program": "VASP 6.6.1", "in_general": "The crystal is relaxed with density functional theory in VASP, a plane-wave PAW code, using MS2, a meta-GGA functional, with spin. DFT starts from a learned potential's guess (PET-MAD or PET-OMat) where that lies near the starting structure, and from the starting structure too where the guess goes far. A few collinear magnetic orders are tried wherever a moment survives, and the relaxation keeps the starting symmetry unless such an order lowers it. All this is at 0 K, for perfectly ordered crystals, without zero-point energy, spin–orbit coupling, a Hubbard U or long-range dispersion forces. VASP gives the energies, forces and stresses, and our own optimiser moves the atoms and the cell, with the stress corrected for the finite cutoff. In our tests, runs on one structure settled in states up to 0.17 eV per atom apart, and volumes were up to 8% too small."}, "values": {"volume_Å3_per_atom": 10.52, "density_g_per_cm3": 6.87, "formation_energy_eV_per_atom": -0.382, "band_gap_eV": 0.0, "magnetic_order": "none"}, "structure": {"cell": {"a": 4.382}, "sites": [["Co", "4a", 0.1039, 0.1039, 0.1039], ["Si", "4a", 0.4064, 0.4064, 0.4064]], "relaxed_in": "MS2", "starting_structure": "a measured one from the Crystallography Open Database", "before_relaxation": {"space_group": "P2_13", "cell": {"a": 4.438}, "sites": [["Co", "4a", 0.11, 0.11, 0.11], ["Si", "4a", 0.407, 0.407, 0.407]]}}, "measured": ["Measured at an unlisted temperature: a = 4.438 Å (Boren, Arkiv foer Kemi, Mineralogi och Geologi, A 11, 1, 1933; COD 1010036). Cells that old were often given in kX units, and so may be 0.2% too short. The relaxed volume is 3.7% smaller. In the measured cell, the relaxed fractional coordinates put every atom within 0.05 Å of its measured place."], "notes_on_the_results": {"notes": ["Relaxed CoSi: space group P2_13, 8 atoms in the primitive cell, 10.52 Å³ per atom, 6.87 g/cm³", "Neighbours: Co has 7 Si (1 at 2.30, 3 at 2.31 and 3 at 2.40 Å) and 6 Co at 2.70 Å. Si has 7 Co (1 at 2.30, 3 at 2.31 and 3 at 2.40 Å) and 6 Si at 2.71 Å.", "Formation energy: −0.382 eV per atom, from ferromagnetic fcc Co (space group Fm-3m, not its usual form) and Si (space group Fd-3m).", "Magnetism: no moments. No lower state came from starting with parallel or opposed spins.", "Band gap (MS2): none, as the valence and conduction bands overlap, by at least 0.16 eV. The density of states at the Fermi level, averaged over about 0.1 eV, is 0.14 per eV per atom."]}, "run_times": {"this_calculation": ["The learned potential PET-OMat, first guess at the structure, which DFT may not use (8 atoms): 12 s on 4 vCPUs (AMD EPYC).", "VASP, MS2 single point, 7 runs (8 atoms): from 67 s (250 k-points, light settings) to 41 min (250 k-points, spin-polarised, light settings) on 4 vCPUs (Intel Xeon), summing to 63 min.", "VASP, MS2 single point, 4 runs (16 atoms, spin-polarised, light settings): from 14 min (5×5×5 k-mesh) to 23 min (216 k-points) on 16 vCPUs (AMD EPYC), summing to 73 min.", "The learned potential PET-OMat, finite-difference Hessian to precondition DFT's relaxation (8 atoms): 11 s on 4 vCPUs (AMD EPYC).", "VASP, MS2 relaxation (8 atoms, 250 k-points, 3 steps): 9.7 min on 16 vCPUs (AMD EPYC).", "VASP, MS2 single point with band energies (8 atoms, 9×9×9 k-mesh, bands at 362 k-points): 10 min on 16 vCPUs (AMD EPYC).", "Together these used 29 vCPU-hours."]}}